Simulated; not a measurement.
{"step": "CH3C(C)CH3* → CH3C(C)CH2* + H*", "face": "D0₂₃-ZrAl₃(110)", "about": "Part of a network of reactions for the thermal atomic layer deposition of ZrAl3 on itself. The slab was cut from the crystal at rev-vdW-DF2's lattice (a = 4.007, c = 17.296 Å), and is 8.6 Å thick, with its lowest 57% of atoms held and Al outermost. In rev-vdW-DF2 it had the lowest surface energy of 26 endings of 5 low-index faces that aren't polar, each in its smallest cell, at chemical potentials midway between those of the film's equilibria with its two neighbouring solids. In rev-vdW-DF2's tests of this slab with Cl, CO and an adatom, a finer k-mesh than the energies' moved an energy of adsorption by up to 0.03 eV (1.9%), a wider cell (where the site was the same) by 0.01 eV (0.7%), and more held layers by 0.05 eV (3.6%), where the percentages are of those energies' mean size. The film is taken to be this form of the crystal, though it may grow in another, or be amorphous.", "method": "Plane-wave PAW DFT in our DFT code. rev-vdW-DF2 made the structures and vibrations, from starts that learned potentials proposed, and r²SCAN+rVV10, optB88-vdW and RPBE are single points on those structures. optB88-vdW is close kin to rev-vdW-DF2, so their agreement shows little, and RPBE has no dispersion, so it binds large fragments too weakly. A star marks what is adsorbed. Each fragment is alone in its cell on a clean face, where a film that grows is crowded and rough. Energies are electronic, with no zero-point energy unless they say so. The slab is Al66Zr18, with its lowest 48 atoms held, in a cell of 1.47 nm² by 25 Å, with a dipole correction. Its k-mesh is 2×2 shifted for structures and 3×3 shifted for energies, which are extrapolated from a Gaussian smearing of 0.2 eV. Each energy had a search for lower electronic states. rev-vdW-DF2's also tested for a magnet, and the other methods have spin only where it found one. Wavenumbers are with the slab held still, so by the reduced mass the stretch of a bond to one of its atoms is too low, by up to about half where that atom is much the lighter. Reactants and products are each at their lowest found, and apart, from runs that aren't among those timed here. Atoms count as bonded within 1.22 times the sum of their covalent radii plus 0.1 Å, and hollows of different stacking aren't told apart.", "search": "The learned potential PET-MAD began 18 scans and 40 guesses with the bonds half made, and refined the lowest, which it also tried at 24 other places. Another learned potential climbed from 32 copies of the lowest tops. DFT tried 4 of the lowest paths, and a lower one may exist. Moves between sites and conformers are taken to be faster than the step. One calculator jumped between all these structures, which is the likely cause of any warning on its trajectory's energy.", "known_errors": ["Against 15 barriers of small molecules on Ru, Rh, Ir and NiAl, derived from measurements (three are those of functionals that match molecular beams, one of them RPBE), the mean absolute error was 0.41 eV (46% of the mean size) in rev-vdW-DF2, 0.50 (55%) in r²SCAN+rVV10, 0.35 (39%) in optB88-vdW and 0.16 (18%) in RPBE. On average rev-vdW-DF2 put the 7 from the gas 0.56 eV (77%) too low, the 5 splittings on the surface 0.29 eV (31%) too low and the 3 recombinations 0.28 eV (22%) too high. In rev-vdW-DF2, 29 differences between them of over 0.2 eV (0.87 on average) were 58% off, and 86% had the right sign. So rev-vdW-DF2 missed our pass mark (0.2 eV and 25%, with differences under 50% off and 85% right in sign). RPBE met it. Trends between faces are barely tested. No measured case had a halogen, a precursor or a large ligand, or was on Mo or a silicide.", "A random 162 steps were searched again on PET-MAD alone, about three times as hard and from another seed. In rev-vdW-DF2 its top was over 0.1 eV lower (about 14% of a typical barrier) in 24, and that much higher in 11. Only 10 of the lower ones were converged saddles that lead to the products, and those were at most 0.5 eV lower.", "As a test of the program alone, VASP made r²SCAN+rVV10 single points on the same structures for 1099 steps of smaller fragments without spin. Its barriers differed from our DFT code's by a mean 0.004 eV (0.6% of their mean size), and by at most 0.03."], "outcome": "The top is a saddle that was converged on DFT's forces, with a negative curvature along its mode. DFT relaxations from its two sides gave the structures before and after it. Those could stop at 0.05 eV/Å, so either may be a shelf and no true minimum.", "top_above_the_reactants_eV": {"rev-vdW-DF2": 1.28, "r²SCAN+rVV10": 1.4, "optB88-vdW": 1.29, "RPBE": 1.41, "range": "0.13 eV, 10% of their mean size (0.12 eV without RPBE)"}, "reaction_energy_eV": {"rev-vdW-DF2": 0.17, "r²SCAN+rVV10": 0.21, "optB88-vdW": 0.18, "RPBE": 0.32, "range": "0.15 eV, 68% of their mean size (0.04 eV without RPBE)", "signs": "agree"}, "rates": {"about": "By transition-state theory, at kT/h over the highest in free energy of the top and the two sides, with no tunnelling, diffusion or count of equivalent paths. Where two fragments meet, a constant is per site, and is to be multiplied by both coverages. The adsorbate's atoms vibrate harmonically on a rigid slab, with imaginary modes and those under 50 cm⁻¹ raised to that, which understates the entropy of what is loosely bound.", "°C": [200, 300, 400], "forward": {"rev-vdW-DF2_zero_point_change_to_the_top_eV": -0.17, "rev-vdW-DF2_prefactor_over_the_top_at_300_°C_per_s": "3.5e+12", "log10_rate_constant_per_s": {"rev-vdW-DF2": [0.6, 2.7, 4.2], "r²SCAN+rVV10": [-0.6, 1.7, 3.4], "optB88-vdW": [0.5, 2.6, 4.1], "RPBE": [-0.7, 1.6, 3.3], "range": [1.3, 1.1, 0.9], "range_without_RPBE": [1.2, 1.0, 0.8]}}, "backward": {"rev-vdW-DF2_zero_point_change_to_the_top_eV": -0.02, "rev-vdW-DF2_prefactor_over_the_top_at_300_°C_per_s": "3.0e+13", "log10_rate_constant_per_s": {"rev-vdW-DF2": [1.7, 3.8, 5.3], "r²SCAN+rVV10": [1.0, 3.2, 4.8], "optB88-vdW": [1.8, 3.9, 5.3], "RPBE": [2.0, 4.0, 5.5], "range": [1.0, 0.8, 0.7], "range_without_RPBE": [0.8, 0.7, 0.5]}}}, "in_rev-vdW-DF2": {"apart": {"CH3C(C)CH3*": "C to 2 Al and 1 Zr", "CH3C(C)CH2*": "C to 2 Al and 1 Zr; C to 1 Al", "H*": "H to 2 Al"}, "along_the_path": {"before": {"eV_against_the_top_on_the_structures_mesh": -1.28, "parting_C7–H9_Å": 1.1, "bonded": "C to 2 Al and 1 Zr"}, "top": {"eV_against_the_top_on_the_structures_mesh": 0.0, "parting_C7–H9_Å": 1.82, "bonded": "C to 2 Al and 1 Zr; H to 1 Al"}, "after": {"eV_against_the_top_on_the_structures_mesh": -0.97, "parting_C7–H9_Å": 2.63, "bonded": "C to 2 Al and 1 Zr; C to 1 Zr; C to 1 Al; H to 2 Al"}}, "at_the_top": {"bonds_to_the_slab_Å": {"C1–Al(s)": [1.95, 1.96], "C1–Zr(s)": [2.46], "H9–Al(s)": [1.66]}, "own_bonds_Å": {"C1–C2": 1.43, "C2–C3": 1.52, "C2–C7": 1.42}, "bader_charge_e": -2.26, "bader_charges_e": {"C1": -1.63, "C2": -0.05, "C3": 0.0, "C7": -0.1}, "work_function_eV": {"clean": 4.21, "with_it": 4.05}, "d_band_centre_of_the_bonded_atoms_when_clean_eV": 1.24, "largest_move_of_a_slab_atom_Å": 0.23, "wavenumbers_cm-1": "818i 94 109 166 215 234 308 321 365 445 516 646 773 851 943 969 992 1032 1231 1305 1342 1413 1418 1433 1623 2907 2961 2986 3014 3101", "structure_Å": "C1 0.00 0.00 0.62; C2 -0.75 0.73 1.59; C3 -1.84 0.05 2.39; H4 -2.60 0.76 2.76; H5 -1.38 -0.43 3.27; H6 -2.35 -0.74 1.81; C7 -0.34 2.00 2.09; H8 -0.64 2.27 3.10; H9 -1.25 3.54 1.77; H10 0.62 2.42 1.76; Zr(s) -1.02 1.00 -1.38; Al(s) 1.71 0.53 -0.19; Al(s) -0.46 -1.73 -0.15; Al(s) -1.49 3.52 0.13"}}, "run_times": ["a search for a fragment's poses with the learned potential PET-MAD (94 atoms): 560 s on 16 vCPUs (Intel Xeon).", "a search for a step's saddles with the learned potential PET-MAD (94 atoms): 1,411 s on 16 vCPUs (Intel Xeon).", "rev-vdW-DF2 search for a saddle and its ends in our DFT code, with the learned potential PET-MAD choosing the steps, 2 runs (94 atoms): 342 to 1,049 s each on 16 vCPUs (AMD EPYC).", "rev-vdW-DF2 relaxation of a slab in our DFT code (84 atoms): 34 s on 16 vCPUs (Intel Xeon).", "rev-vdW-DF2 single point on a slab in our DFT code, with a search for lower electronic states, 3 runs (84 to 94 atoms): 63 to 489 s each on 16 vCPUs (AMD EPYC, Intel Xeon).", "r²SCAN+rVV10 single point on a slab in our DFT code, with a search for lower electronic states, 2 runs (84 to 94 atoms): 99 to 102 s each on 16 vCPUs (AMD EPYC).", "optB88-vdW single point on a slab in our DFT code, with a search for lower electronic states, 2 runs (84 to 94 atoms): 56 to 68 s each on 16 vCPUs (AMD EPYC, Intel Xeon).", "RPBE single point on a slab in our DFT code, with a search for lower electronic states, 2 runs (84 to 94 atoms): 28 to 31 s each on 16 vCPUs (AMD EPYC).", "searches for saddles and their ends with a learned potential, and not DFT (94 atoms): 15 s on one shared H100.", "rev-vdW-DF2 force constants of an adsorbate by finite differences in our DFT code, 2 runs (94 atoms): 778 to 1,560 s each on 16 vCPUs (Intel Xeon)."]}